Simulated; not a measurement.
{"formula": "HfTi", "space_group": "Cmcm", "property": "a calculation that gave no result", "of": {"calculation": "magnetocrystalline anisotropy", "settings": {"functional": "r2SCAN", "self-consistent": false}}, "method": {"name": "magnetocrystalline anisotropy, for the crystal as relaxed in r²SCAN", "program": "dft"}, "caution": "The crystal's structure or ground state is in some doubt; see the notes after the results.", "structure": {"cell": {"a": 3.024, "b": 11.157, "c": 4.709}, "sites": [["Hf", "4c", 0, 0.1749, 0.25], ["Ti", "4c", 0, 0.4379, 0.25]], "relaxed_in": "r²SCAN", "starting_structure": "a calculated one from the Alexandria database"}, "ground_state": {"method": "r²SCAN", "program": "dft", "energy_above_hull_meV_per_atom": 33, "magnetic_order": "ferromagnetic", "kind_of_order_is_decided_in_this_method": false}, "notes_on_the_results": {"notes": ["The anisotropy is not settled, since the spins' response to spin–orbit coupling could not be solved.", "The remaining notes are on the crystal's structure and ground state.", "Learned potentials relaxed some other structures of this formula and put them higher, and DFT didn't calculate them, so one may still be lower.", "The magnetic order is undecided, since the lowest states are too close to rank with confidence. DFT often gives a metal weak moments that the real one lacks, so this one's may not be real."]}, "run_times": {"this_calculation": ["r²SCAN single point with force-theorem magnetic anisotropy, stopped by an error (4 atoms, 576 k-points, spin-polarised): 28 s on 16 vCPUs (AMD EPYC)."]}}